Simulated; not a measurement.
{"formula": "Ba2SrO3", "space_group": "Immm", "property": "point defect", "of": {"defect": "interstitial H"}, "method": {"name": "r²SCAN supercell at one k-point, searched from several starting structures in PBEsol, relaxed in VASP, given its energies by single points in our DFT code, corrected for its size, and set against HSE06's band edges", "program": "VASP 6.6.1 for the supercells' structures, with our DFT code for their energies, our DFT code for the band edges and the permittivity, and pydefect 0.10.1 for the correction", "known_error": "Hydrogen's levels were 0.07 eV from measured ones on average in eight semiconductors, though in wide gaps it came out deep where a shallow state is also seen; formation energies were 0.5 eV off for Schottky and Frenkel pairs, nearly all in halides, and a like calculation of neutral oxygen vacancies was 0.8 eV off. All those tests but the oxygen vacancies' had VASP's energies for the supercells, and not our DFT code's. The cells weren't relaxed again in our DFT code, which would usually change the energies only slightly."}, "notes": ["Charges from +1 to −1 were calculated, in a supercell of 54 atoms whose images lie 11.4 Å apart. There, at one mean-value k-point, away from Γ, VASP relaxed twelve defect structures with PBEsol, and then, with r²SCAN, the best at each charge that the defect held. A relaxation stops, often at its first step in the second functional, once it is predicted to gain under 4 meV more in the first or 8 meV in the second, and that gain is counted. One that runs out of steps may have up to 50 meV left. The size correction (after Kumagai and Oba) uses a static permittivity of 35 to 44 by axis.", "Only its likeliest places were calculated, so a lower one may have been missed. Only the nearest neighbours are listed, so longer bonds may be left out. HSE06 often makes so wide a gap too narrow, by a few tenths of an eV or, in the widest, by over 2 eV, so levels may lie further from one edge or both than is given, and one just inside the true gap may be missed. The edges' error also passes into the formation energies of charged states, and of those with a shallow or localised carrier.", "The remaining notes are on the crystal's structure and ground state.", "The gap in r²SCAN is typically 20 to 30% too narrow, by our tests."], "caution": "Some of these results are doubtful; see the notes after them.", "values": {"host_band_gap_eV": 3.54, "stable_charges": [1, -1], "transition_levels": [{"charges": "+1/-1", "above_valence_band_eV": 2.78, "below_conduction_band_eV": 0.76}], "formation_energy_with_fermi_level_at_valence_band_top_eV": {"+1": -1.23, "-1": 4.34}, "formation_energy_with_fermi_level_in_mid_gap_eV": 0.54, "growth_for_these_energies": {"favours_the_defect": "most", "chemical_potentials_from_elements_at_0_K_eV": {"H": -0.71}, "in_equilibrium_with": ["H₂ gas at 1000 K and 1 bar"]}}, "structure": {"cell": {"a": 3.813, "b": 5.417, "c": 11.556}, "sites": [["Ba", "4i", 0, 0, 0.3346], ["Sr", "2a", 0, 0, 0], ["O", "2d", 0.5, 0, 0.5], ["O", "4j", 0.5, 0, 0.154]], "relaxed_in": "r²SCAN", "starting_structure": "a calculated one from the Alexandria database"}, "ground_state": {"method": "r²SCAN", "program": "our DFT code", "energy_above_hull_meV_per_atom": 21, "magnetic_order": "none"}, "notes_on_the_results": {"notes": ["Aligned by the mean electrostatic potential, HSE06's valence-band top lies 0.74 eV below r²SCAN's, and its conduction-band bottom 0.31 eV above r²SCAN's, whose gap is 2.50 eV with the supercell's settings. Unless it is said below, a deep level stays put while those edges move, so its depth changes by that edge's shift.", "The formation energies and levels are from single points in our DFT code with r²SCAN, at the same k-point, on the structures that VASP relaxed: the perfect cell's and the defect's at charges of +1, 0 and −1. The elements' energies are our DFT code's too, as the chemical potentials are. The structures, the spins and the orbitals that decide which states count are VASP's. So are r²SCAN's own gap and band edges above.", "The level (+1/−1) takes more than one electron at once (negative U), and there the charge 0 lies 0.75 eV higher by a hydrogen-like estimate.", "At a charge of +1, it has 1 O at 0.96 Å. At a charge of −1, it has 1 Sr at 2.25 Å, 3 Ba at 2.35 Å and 4 O at 2.56 to 2.72 Å.", "H₂ is taken as no richer than at 1000 K and 1 bar, and all else is at 0 K. Steam and hydrogen's other gaseous compounds are counted only as solids at 0 K, so in a crystal that hydrogen reduces easily the true formation energy is higher. With the Fermi level less than 1.23 eV above the valence-band top its energy is below zero, so it would form until it had pushed the Fermi level back.", "Another form of this crystal is 2 meV per atom lower, so this one may be unstable to a distortion that this supercell can't hold."]}, "run_times": {"this_property": ["Our DFT code, r²SCAN single point, 5 runs: from 7 s (6 atoms, 72 k-points) to 60 s (55 atoms, 1 k-point, spin-polarised) on 4 vCPUs, summing to 2.2 min.", "Our DFT code, HSE06 single point (6 atoms, 72 k-points): 13 s on 16 vCPUs (AMD EPYC).", "Our DFT code, r²SCAN single point with band energies (6 atoms, 144 k-points, bands at 4 k-points): 7 s on 4 vCPUs (AMD EPYC).", "Our DFT code, r²SCAN DFPT Γ-point phonons, permittivity and Born charges with their ground state (6 atoms, 128 k-points, further k-points of its own for the field's response): 13 s on 16 vCPUs (AMD EPYC).", "pydefect, finite-size charge corrections, 17 runs: 2 s each on 4 vCPUs, summing to 34 s.", "Its runs, timed or not, include those on the perfect crystal, and any on an element, but not those behind its hull of competing phases."]}}